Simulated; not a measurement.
{"material": "amorphous SiO₂/largely crystalline HfO₂ with an oxide layer of V, at 10.9×10¹⁴ cations/cm²", "family": "thinner and thicker dipole layers between amorphous silica and largely crystalline hafnia", "design": {"dopant": "V", "codopant": null, "share": 50, "cations": 12}, "added_cations_1e14_per_cm2": {"V": 10.88}, "method": "Learned potentials made this structure. NEP89 quenched the two films, and PET-MAD relaxed them, and then, with every mass set to 25 u, melted the middle of the stack at 5000 K, held it at 3200 K for 4.5 ps, cooled it to 1400 K in 9 ps and then to 100 K, and relaxed it. r²SCAN at 500 eV (PAW, Γ point, dipole correction) then relaxed it for up to 12 steps, towards 0.12 eV/Å. Atoms tagged 0 stayed where the potentials put them, and those tagged 2 moved as one body. The undoped stacks' and crystalline oxides' values were calculated beforehand in the DFT code, with the same PAW files. A threshold shift is the vacuum step of a blank, which is the same stack with a layer of HfO₂, less this stack's. Each film's order is measured by the strongest Bragg peak of its outermost 12 cations, which is 1 in a perfect crystal. With only that many atoms, even a glass has a sizeable peak by chance. They are mostly atoms that are held during the melt, so either film can be less ordered nearer the layer. A cell counts only if a chain of bonds to oxygen joins the silica to the hafnia. By our own rule, a bond is within 1.25 times the sum of two covalent radii, or 3.1 Å for Ag, Cd, Hg, Tl, Pb, Bi and Po. This test wasn't applied to the blank's cells, or to those of the check against measurements. The blank's layer has as many cations as this one. What HSE06 adds to the blank is taken from a blank with eight.", "check_against_measurements": "At this dose the method failed its check. With La, Al and Y, mean shifts from the blank were 0.37 V off, where predicting no shift gives 0.29, though the three came out in the measured order. From the stack with no layer, which wasn't the check's zero, they were 0.20 V off. The measured values were interpolated or scaled from other doses, and the other elements and quantities are unchecked at this one. No measured shift was compared for V.", "limits": "There is no silicon channel, gate metal or fixed charge, and the layer was put at the interface by hand. The potentials have no explicit long-range electrostatics. PET-MAD's energies favour large dipoles more than r²SCAN's do, so it probably exaggerates differences between layers. The slab's free faces can set its gap. The melt's height is fixed by an assumed volume for each oxide, which the added thickness mostly repeats.", "zero_of_the_shifts": "The blank only adds HfO₂ to HfO₂, which should shift nothing, yet its vacuum step lies 0.41 ± 0.05 V from that of the stack with no layer, for an unknown cause. So the zero of these shifts is unsure by about that much, and those from the blank were mostly more negative than the measured ones.", "threshold_shift_of_all_cells_V": {"mean": -0.652, "standard_error": 0.079, "cells": 111, "mean_from_the_stack_with_no_layer": -0.259}, "r2SCAN": {"vacuum_step_hafnia_less_silica_eV": -1.521, "slab_gap_eV": 2.394, "highest_filled_state_shares": {"O": 0.95, "Si": 0.0, "Hf": 0.04, "V": 0.02}, "lowest_empty_state_shares": {"O": 0.26, "Si": 0.01, "Hf": 0.01, "V": 0.73}, "threshold_shift_V": -0.235, "largest_force_left_eV_per_angstrom": 0.094, "dopants": {"V": {"effective_coordination_number": 3.62, "oxygen_bond_angstrom": 1.702, "share_of_its_oxygens_on_Si": 0.15, "share_of_its_oxygens_on_Hf": 0.59}}, "strongest_Bragg_peak_of_the_outermost": {"Hf": 1.0, "Si": 0.61}, "fewest_bonds_to_cut_to_part_the_films": 4, "Si_O_Si_bridges": 44, "oxygens_on_one_Si": 8, "O_O_bonds": 0}, "structure_from_the_learned_potentials": {"cell_angstrom": [10.5, 10.5, 32.0], "elements": "O O O O O O O O O Si O O Si Si O Si Si Si O O O O O O O Si O O O O O Si O O O O O O O O O O Si Si Si O Si O O O Si O O O Si Si O O Si Si Si O Si O Si Si O O Si O Si Si O Hf O O Hf Hf Hf O O Hf Hf O O O O Hf O O O O Hf Hf Hf Hf Hf O O O O Hf Hf O O O Hf O Hf O O O Hf Hf O O Hf O O Hf O Hf O O O Hf Hf O O O O O O Hf O O O O O O O O O O O O V O V O O O V V O O O O O O O V V O O O O V O O O V O O O O O O V V O O O V V O", "tags": "011011101101010001010010001001110010000111001101111111010001000001001111211122121221111211221111112221122222122211212222221212211111221222121111111111111111111111111111111111111111111111", "positions_angstrom": [[2.528, 2.356, 7.932], [2.804, 7.919, 11.131], [9.092, 0.142, 10.727], [9.384, 2.866, 5.66], [2.709, 2.45, 12.409], [9.301, 6.166, 12.432], [9.684, 1.429, 14.96], [5.701, 1.542, 8.318], [4.71, 2.368, 10.822], [1.592, 7.77, 10.07], [9.777, 0.232, 5.929], [0.691, 6.529, 10.554], [1.121, 2.605, 8.706], [9.868, 2.044, 13.454], [4.651, 5.591, 5.39], [5.046, 5.304, 8.544], [5.757, 1.38, 6.705], [9.672, 9.376, 9.934], [10.267, 6.33, 7.745], [8.485, 1.834, 12.643], [6.161, 8.542, 8.047], [0.676, 4.146, 8.55], [4.717, 9.142, 12.422], [8.3, 8.687, 6.378], [2.06, 7.514, 8.53], [2.782, 2.344, 6.314], [2.637, 0.073, 11.445], [6.246, 7.569, 5.604], [6.214, 5.723, 7.512], [9.028, 7.972, 10.435], [0.766, 9.168, 10.142], [9.587, 6.513, 10.903], [2.756, 3.814, 5.626], [6.211, 10.37, 6.23], [7.284, 2.103, 10.299], [10.495, 1.789, 7.865], [9.468, 9.701, 8.384], [2.093, 6.323, 6.221], [4.251, 1.66, 6.092], [4.364, 9.348, 9.776], [1.249, 2.048, 10.223], [6.442, 8.177, 10.705], [6.706, 8.83, 6.55], [8.045, 3.649, 6.246], [3.622, 9.334, 11.24], [10.367, 3.473, 19.739], [3.29, 5.213, 6.208], [7.284, 8.356, 13.168], [0.51, 1.192, 12.658], [4.802, 6.662, 9.4], [3.979, 3.298, 11.941], [5.7, 4.063, 9.323], [6.735, 0.077, 11.852], [9.347, 6.886, 14.822], [1.117, 7.121, 7.259], [7.915, 1.052, 11.365], [1.428, 1.684, 5.665], [7.371, 4.934, 5.418], [9.78, 4.975, 8.511], [1.749, 1.41, 11.647], [6.162, 5.963, 5.907], [6.855, 2.518, 6.269], [9.676, 9.382, 6.813], [8.59, 4.231, 7.686], [10.389, 1.69, 6.233], [5.445, 8.161, 9.429], [3.717, 4.89, 7.738], [0.492, 8.458, 6.568], [6.315, 9.043, 12.073], [9.068, 5.331, 9.916], [5.848, 2.486, 9.65], [9.817, 0.803, 16.423], [3.458, 9.146, 26.61], [7.11, 4.55, 20.813], [5.235, 1.513, 20.569], [8.986, 5.401, 20.956], [1.709, 2.746, 26.18], [1.71, 7.995, 26.178], [6.399, 6.22, 17.486], [6.961, 6.706, 26.547], [3.818, 0.25, 22.838], [3.458, 5.331, 25.08], [5.209, 7.994, 26.179], [0.866, 1.042, 19.455], [6.649, 5.822, 19.381], [0.12, 8.052, 22.671], [6.059, 8.002, 22.048], [10.463, 0.081, 25.079], [9.06, 0.963, 20.667], [5.093, 4.675, 21.265], [10.457, 3.896, 26.604], [5.208, 9.461, 24.79], [1.784, 3.643, 22.673], [3.458, 4.955, 19.89], [4.957, 6.451, 22.406], [10.312, 9.5, 21.239], [6.684, 9.58, 21.18], [7.128, 2.926, 22.256], [10.46, 6.707, 26.546], [3.46, 1.456, 26.552], [1.71, 4.21, 24.788], [5.273, 1.992, 22.537], [0.105, 5.472, 13.955], [8.712, 9.465, 24.786], [1.711, 1.484, 24.598], [8.712, 6.736, 24.592], [8.709, 2.744, 26.173], [10.46, 9.148, 26.604], [8.88, 1.788, 22.546], [6.956, 3.895, 26.599], [5.206, 1.482, 24.592], [6.96, 1.455, 26.543], [8.968, 6.769, 22.469], [1.75, 6.804, 22.26], [5.209, 6.733, 24.595], [1.73, 4.903, 21.127], [5.208, 2.745, 26.174], [8.709, 4.213, 24.785], [8.715, 1.485, 24.59], [10.459, 5.33, 25.078], [1.712, 6.732, 24.595], [6.96, 0.078, 25.078], [10.486, 2.844, 22.548], [3.459, 3.898, 26.606], [9.746, 5.888, 18.452], [6.958, 5.33, 25.078], [3.459, 0.08, 25.084], [0.139, 5.54, 23.027], [1.454, 6.793, 13.062], [3.474, 1.024, 18.146], [4.619, 9.494, 20.601], [10.124, 0.159, 22.876], [1.712, 9.459, 24.786], [8.711, 7.997, 26.175], [3.536, 2.815, 22.822], [3.459, 6.705, 26.55], [10.46, 1.456, 26.55], [5.207, 4.211, 24.784], [3.189, 5.42, 23.084], [6.96, 9.146, 26.603], [3.506, 6.709, 20.87], [9.756, 9.221, 19.152], [3.414, 8.062, 22.881], [7.828, 7.661, 17.816], [0.823, 0.347, 16.773], [7.154, 9.874, 19.197], [5.43, 5.024, 14.165], [8.473, 8.534, 21.445], [10.014, 1.89, 19.418], [6.908, 7.129, 15.502], [2.707, 3.812, 16.513], [3.227, 10.109, 15.902], [7.773, 3.045, 17.677], [3.445, 9.435, 21.794], [7.03, 5.393, 13.642], [5.051, 8.007, 16.865], [4.717, 3.556, 18.741], [2.626, 8.804, 18.115], [7.615, 4.629, 17.047], [2.656, 6.646, 16.238], [4.362, 6.328, 13.64], [1.836, 5.094, 16.817], [7.802, 6.975, 14.159], [1.869, 9.442, 21.136], [2.223, 4.66, 13.883], [10.156, 3.616, 13.518], [6.672, 2.102, 17.048], [2.478, 10.374, 17.256], [7.06, 5.69, 22.779], [4.944, 3.59, 13.253], [1.722, 5.194, 18.613], [2.825, 5.812, 12.902], [0.382, 5.034, 15.94], [7.615, 3.13, 19.394], [2.881, 2.835, 20.246], [4.272, 6.157, 18.311], [5.352, 4.996, 15.798], [8.75, 10.126, 16.711], [4.114, 2.137, 19.365], [0.037, 5.517, 19.751], [3.396, 4.789, 11.499], [0.526, 7.025, 20.458], [6.879, 0.359, 22.763], [8.367, 9.198, 18.212], [3.611, 7.493, 17.416], [9.427, 1.987, 17.584]]}, "structure_after_r2SCAN": {"cell_angstrom": [10.5, 10.5, 32.0], "elements": "O O O O O O O O O Si O O Si Si O Si Si Si O O O O O O O Si O O O O O Si O O O O O O O O O O Si Si Si O Si O O O Si O O O Si Si O O Si Si Si O Si O Si Si O O Si O Si Si O Hf O O Hf Hf Hf O O Hf Hf O O O O Hf O O O O Hf Hf Hf Hf Hf O O O O Hf Hf O O O Hf O Hf O O O Hf Hf O O Hf O O Hf O Hf O O O Hf Hf O O O O O O Hf O O O O O O O O O O O O V O V O O O V V O O O O O O O V V O O O O V O O O V O O O O O O V V O O O V V O", "tags": "011011101101010001010010001001110010000111001101111111010001000001001111211122121221111211221111112221122222122211212222221212211111221222121111111111111111111111111111111111111111111111", "positions_angstrom": [[2.528, 2.356, 7.932], [2.821, 7.93, 11.125], [9.1, 0.142, 10.72], [9.384, 2.866, 5.66], [2.746, 2.417, 12.44], [9.356, 6.188, 12.438], [9.722, 1.575, 14.922], [5.701, 1.542, 8.318], [4.708, 2.333, 10.802], [1.607, 7.777, 10.071], [9.777, 0.232, 5.929], [0.709, 6.534, 10.554], [1.121, 2.605, 8.706], [9.92, 2.087, 13.386], [4.651, 5.591, 5.39], [5.046, 5.304, 8.544], [5.757, 1.38, 6.705], [9.681, 9.375, 9.931], [10.267, 6.33, 7.745], [8.525, 1.877, 12.603], [6.161, 8.542, 8.047], [0.676, 4.146, 8.55], [4.751, 9.129, 12.413], [8.3, 8.687, 6.378], [2.06, 7.514, 8.53], [2.782, 2.344, 6.314], [2.668, 0.071, 11.432], [6.246, 7.569, 5.604], [6.214, 5.723, 7.512], [9.04, 7.969, 10.43], [0.773, 9.171, 10.147], [9.61, 6.517, 10.894], [2.756, 3.814, 5.626], [6.211, 10.37, 6.23], [7.281, 2.087, 10.295], [10.495, 1.789, 7.865], [9.468, 9.701, 8.384], [2.093, 6.323, 6.221], [4.251, 1.66, 6.092], [4.386, 9.352, 9.773], [1.273, 2.063, 10.228], [6.47, 8.19, 10.683], [6.706, 8.83, 6.55], [8.045, 3.649, 6.246], [3.65, 9.331, 11.236], [10.449, 3.679, 19.618], [3.29, 5.213, 6.208], [7.326, 8.286, 13.12], [0.536, 1.167, 12.636], [4.808, 6.658, 9.409], [4.017, 3.251, 11.951], [5.696, 4.062, 9.328], [6.782, 0.066, 11.897], [9.437, 6.869, 14.806], [1.117, 7.121, 7.259], [7.931, 1.054, 11.363], [1.428, 1.684, 5.665], [7.371, 4.934, 5.418], [9.78, 4.975, 8.511], [1.783, 1.404, 11.639], [6.162, 5.963, 5.907], [6.855, 2.518, 6.269], [9.676, 9.382, 6.813], [8.59, 4.231, 7.686], [10.389, 1.69, 6.233], [5.453, 8.156, 9.426], [3.717, 4.89, 7.738], [0.492, 8.458, 6.568], [6.348, 9.027, 12.068], [9.083, 5.323, 9.927], [5.853, 2.483, 9.642], [9.902, 0.933, 16.372], [3.489, 9.356, 26.526], [7.179, 4.716, 20.761], [5.276, 1.71, 20.47], [9.04, 5.599, 20.877], [1.74, 2.955, 26.096], [1.741, 8.204, 26.094], [6.433, 6.276, 17.409], [6.992, 6.915, 26.463], [3.865, 0.444, 22.749], [3.489, 5.54, 24.996], [5.24, 8.203, 26.095], [0.927, 1.225, 19.336], [6.721, 5.95, 19.308], [0.173, 8.22, 22.556], [6.065, 8.191, 21.94], [10.494, 0.29, 24.995], [9.137, 1.111, 20.576], [5.149, 4.84, 21.199], [10.488, 4.106, 26.52], [5.239, 9.67, 24.707], [1.756, 3.838, 22.617], [3.543, 5.109, 19.796], [4.997, 6.624, 22.317], [10.345, 9.686, 21.167], [6.707, 9.762, 21.089], [7.153, 3.101, 22.191], [10.491, 6.916, 26.462], [3.492, 1.666, 26.469], [1.741, 4.419, 24.704], [5.269, 2.194, 22.435], [0.195, 5.47, 13.933], [8.743, 9.674, 24.703], [1.742, 1.693, 24.514], [8.744, 6.945, 24.508], [8.74, 2.953, 26.089], [10.491, 9.357, 26.52], [8.881, 1.939, 22.459], [6.988, 4.104, 26.516], [5.237, 1.691, 24.508], [6.992, 1.664, 26.46], [9.01, 6.96, 22.384], [1.805, 6.972, 22.16], [5.24, 6.942, 24.511], [1.806, 5.03, 21.03], [5.239, 2.954, 26.09], [8.74, 4.422, 24.701], [8.746, 1.694, 24.507], [10.49, 5.539, 24.994], [1.743, 6.941, 24.511], [6.991, 0.288, 24.994], [10.474, 3.012, 22.422], [3.49, 4.107, 26.522], [9.825, 6.094, 18.35], [6.989, 5.539, 24.994], [3.49, 0.289, 25.0], [0.205, 5.702, 22.936], [1.557, 6.742, 13.038], [3.646, 1.151, 17.964], [4.641, 9.692, 20.492], [10.153, 0.332, 22.806], [1.743, 9.668, 24.702], [8.742, 8.206, 26.091], [3.509, 2.995, 22.635], [3.49, 6.914, 26.466], [10.491, 1.665, 26.466], [5.238, 4.421, 24.7], [3.231, 5.612, 23.005], [6.991, 9.355, 26.52], [3.559, 6.857, 20.772], [9.769, 9.287, 19.084], [3.433, 8.261, 22.752], [7.769, 7.805, 17.689], [0.926, 0.522, 16.68], [7.205, 10.031, 19.102], [5.563, 4.979, 14.13], [8.497, 8.725, 21.397], [10.082, 2.079, 19.352], [6.971, 7.006, 15.399], [2.741, 3.77, 16.6], [3.308, 10.419, 15.604], [7.814, 3.128, 17.664], [3.472, 9.646, 21.686], [7.188, 5.28, 13.608], [5.027, 8.01, 16.487], [4.878, 3.779, 18.635], [2.731, 8.946, 17.762], [7.669, 4.696, 17.007], [2.668, 6.584, 16.076], [4.509, 6.287, 13.576], [1.861, 5.079, 16.768], [7.912, 6.905, 14.078], [1.899, 9.679, 21.024], [2.332, 4.626, 13.948], [10.276, 3.646, 13.369], [6.678, 2.178, 17.104], [2.628, 10.575, 17.009], [7.104, 5.889, 22.687], [5.03, 3.56, 13.214], [1.797, 5.377, 18.531], [2.933, 5.752, 12.933], [0.403, 4.93, 15.9], [7.738, 3.249, 19.386], [2.963, 2.984, 19.968], [4.355, 6.346, 18.215], [5.406, 4.929, 15.754], [8.852, 10.238, 16.651], [4.25, 2.317, 19.168], [0.092, 5.682, 19.654], [3.421, 4.741, 11.513], [0.625, 7.171, 20.361], [6.914, 0.539, 22.664], [8.397, 9.308, 18.126], [3.638, 7.546, 17.163], [9.476, 2.104, 17.529]]}, "notes_on_the_results": {"note": "This is one small cell. Its step scatters from cell to cell by 0.6 to 1.2 V, depending on the layer, so only the mean of many is a prediction. A state's shares are as the DFT code divides it among the atoms, and another division would give other shares. In 27 of the 111 cells in the mean, cutting 3 bonds or fewer would part the two films. The other 84 have a mean shift of −0.61 ± 0.08 V."}, "run_times": ["melt and quench of 2 cells with the learned potential PET-MAD, 64 runs (186 atoms): 2,496 to 8,073 s each on 4 vCPUs (AMD EPYC, Intel Xeon).", "r²SCAN relaxation, 127 runs (186 atoms): 136 to 1,476 s each on 16 vCPUs (AMD EPYC, Intel Xeon).", "HSE06 single point, 4 runs (186 atoms): 783 to 1,793 s each on 16 vCPUs (AMD EPYC, Intel Xeon)."]}